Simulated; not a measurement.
{"formula": "C2H10AlB5N2O10", "space_group": "Pc", "property": "relaxed structure and formation energy", "method": {"name": "r²SCAN+rVV10", "program": "dft", "known_error": "On molecular and organic crystals with hydrogen in our tests, none with a Hubbard U, it put 14 formation energies 0.1 eV per atom below their measured enthalpies, and made volumes 5% too small, on average. Its competing phases and elements may have used any of our builds. Put on one zero, their energies agreed within 0.13 meV per atom in nine of ten, but about one magnetic run in fifty ended in another state."}, "notes": ["The hull is built from a list of measured and predicted phases of these elements, in the same method. Most of those were relaxed by a learned potential and then loosely by DFT, which in a few left the potential's cell as it was.", "The formation energy leaves out zero-point energy, which matters with so much hydrogen, and in our tests those of compounds rich in N–H bonds lay 0.06 to 0.19 eV per atom below their measured enthalpies.", "An organic compound can lie far above the hull and still keep, since its bonds change only over high barriers.", "The groups are judged by their atoms' distances, and leave out bonds to metals.", "A label such as N1 counts that element's sites, in the structure's order.", "Our list of phases has no other structure of this formula, so none was compared.", "The gap in r²SCAN+rVV10 is typically 20 to 30% too narrow, by our tests."], "values": {"formation_energy_eV_per_atom": -1.588, "energy_above_hull_meV_per_atom": 46, "cohesive_energy_eV_per_atom": 5.33, "band_gap_eV": 5.89, "gap_is_direct": true, "least_direct_gap_eV": 5.89, "density_g_per_cm3": 1.85, "volume_Å3_per_atom": 9.08, "magnetic_order": "none", "covalent_groups_of_non_metals_per_formula_unit": {"C2H10N2": 1}, "dimensions_of_bonding": 3, "is_polar": true, "nearest_neighbours_Å": {"N–H": 1.03, "H–C": 1.09, "B–O": 1.35, "Al–O": 1.72}, "neighbours": {"N1 and N2": "3 H at 1.03 to 1.05 Å and 1 C at 1.48 Å", "H1, H5, H6 and H10": "1 C at 1.09 Å", "H2 and H9": "1 N at 1.03 Å, facing 1 O at 2.07 to 2.10 Å (N–H···O 174°)", "H3, H4 and H7": "1 N at 1.04 to 1.05 Å, facing 1 O at 1.65 to 1.71 Å (N–H···O 164 to 171°)", "H8": "1 N at 1.04 Å, facing 1 O at 1.78 Å (N–H···O 169°)", "Al": "4 O at 1.72 to 1.77 Å [AlO₄ tetrahedron, angles 102 to 113°]", "B1, B3 and B4": "3 O at 1.35 to 1.38 Å", "B2 and B5": "4 O at 1.44 to 1.52 Å", "C1 and C2": "2 H at 1.09 Å (108 to 109° apart), 1 N at 1.48 Å and 1 C at 1.52 Å (N–C–C 110°)", "O1, O3, O4, O8, O9 and O10": "2 B at 1.37 to 1.48 Å (120 to 130° apart)", "O2, O6 and O7": "1 B at 1.35 to 1.37 Å and 1 Al at 1.72 to 1.75 Å (B–O–Al 126 to 133°)", "O5": "2 B at 1.52 Å (109° apart) and 1 Al at 1.77 Å"}, "lowest_mixture_of_other_formulas": [{"formula": "NH4B3O5", "space_group": "C2/c", "share_of_atoms": 0.65, "formation_energy_eV_per_atom": -1.793, "structure_is_from": "the Materials Project"}, {"formula": "AlO(OH)", "space_group": "Pnma", "share_of_atoms": 0.117, "formation_energy_eV_per_atom": -2.55, "structure_is_from": "the Materials Project"}, {"formula": "CH4", "space_group": "I-43m", "share_of_atoms": 0.083, "formation_energy_eV_per_atom": -0.258, "structure_is_from": "the Materials Project"}, {"formula": "NH3", "space_group": "P2_13", "share_of_atoms": 0.05, "formation_energy_eV_per_atom": -0.365, "structure_is_from": "the Materials Project"}, {"formula": "AlB4O6N", "space_group": "P6_3mc", "share_of_atoms": 0.05, "formation_energy_eV_per_atom": -2.624, "structure_is_from": "our own calculations"}, {"formula": "C", "share_of_atoms": 0.05}], "energy_above_that_mixture_meV_per_atom": 46}, "measured": ["Measured at an unlisted temperature: a = 6.667 Å, b = 8.151 Å, c = 10.411 Å and β = 97.95° (Rong et al., Inorganic Chemistry, 2009; COD 4301953). The relaxed volume is 2.8% smaller. In the measured cell, the relaxed fractional coordinates put every atom but H within 0.19 Å of its measured place, and every H within 0.27 Å. A measured place of H is often rough, above all where it was found with X-rays, which hardly see H and put it too near the atom that it is bonded to.", "Measured: volume 9.34 Å³/atom (293 K, diffraction)."], "structure": {"cell": {"a": 6.657, "b": 7.963, "c": 10.382, "beta": 98.04}, "sites": [["N", "2a", 0, 0.1068, 0], ["N", "2a", 0.0525, 0.3129, 0.6808], ["H", "2a", 0.0783, 0.0692, 0.7558], ["H", "2a", 0.0804, 0.4362, 0.7072], ["H", "2a", 0.1519, 0.1141, 0.043], ["H", "2a", 0.1384, 0.2826, 0.6074], ["H", "2a", 0.2591, 0.2128, 0.8336], ["H", "2a", 0.8017, 0.2205, 0.8511], ["H", "2a", 0.9085, 0.1346, 0.0718], ["H", "2a", 0.8992, 0.3048, 0.6435], ["H", "2a", 0.9636, -0.012, 0.9663], ["H", "2a", 0.9856, 0.3561, 0.9359], ["Al", "2a", 0.5016, 0.1953, 0.4801], ["B", "2a", 0.105, 0.262, 0.3686], ["B", "2a", 0.3682, 0.3158, 0.2167], ["B", "2a", 0.5589, 0.12, 0.0944], ["B", "2a", 0.5964, 0.4566, 0.6666], ["B", "2a", 0.7413, 0.2931, 0.2765], ["C", "2a", 0.0998, 0.1976, 0.7926], ["C", "2a", 0.9604, 0.2311, 0.8937], ["O", "2a", 0.169, 0.3202, 0.2572], ["O", "2a", 0.2377, 0.2118, 0.474], ["O", "2a", 0.3749, 0.1781, 0.1217], ["O", "2a", 0.406, 0.4765, 0.1585], ["O", "2a", 0.5387, 0.2799, 0.3271], ["O", "2a", 0.5712, -0.013, 0.4945], ["O", "2a", 0.6296, 0.3056, 0.6107], ["O", "2a", 0.7355, 0.1729, 0.1679], ["O", "2a", 0.7615, 0.4629, 0.2321], ["O", "2a", 0.9022, 0.2482, 0.3795]], "relaxed_in": "r²SCAN+rVV10", "before_relaxation": {"source": "a measured one from the Crystallography Open Database", "space_group": "Pc", "cell": {"a": 6.667, "b": 8.151, "c": 10.411, "beta": 97.95}, "sites": [["N", "2a", 0, 0.1103, 0], ["N", "2a", 0.0563, 0.3274, 0.687], ["H", "2a", 0.072, 0.0978, 0.7596], ["H", "2a", 0.0791, 0.4285, 0.7181], ["H", "2a", 0.1285, 0.1148, 0.0369], ["H", "2a", 0.1383, 0.3069, 0.6284], ["H", "2a", 0.2361, 0.2153, 0.8325], ["H", "2a", 0.8235, 0.232, 0.8579], ["H", "2a", 0.9189, 0.1296, 0.0594], ["H", "2a", 0.9281, 0.3191, 0.6501], ["H", "2a", 0.9738, 0.0111, 0.966], ["H", "2a", 0.9917, 0.3434, 0.9339], ["Al", "2a", 0.4995, 0.2028, 0.4863], ["B", "2a", 0.1045, 0.2574, 0.3729], ["B", "2a", 0.3668, 0.3032, 0.2194], ["B", "2a", 0.5638, 0.1078, 0.1046], ["B", "2a", 0.5891, 0.4703, 0.6663], ["B", "2a", 0.7402, 0.2865, 0.2795], ["C", "2a", 0.0952, 0.2078, 0.7942], ["C", "2a", 0.9645, 0.2353, 0.8965], ["O", "2a", 0.1679, 0.3054, 0.2584], ["O", "2a", 0.2353, 0.2129, 0.4776], ["O", "2a", 0.3782, 0.1683, 0.1266], ["O", "2a", 0.4005, 0.4618, 0.1597], ["O", "2a", 0.5377, 0.2745, 0.3311], ["O", "2a", 0.5782, 0.0036, 0.5099], ["O", "2a", 0.6187, 0.3219, 0.6105], ["O", "2a", 0.7378, 0.1654, 0.175], ["O", "2a", 0.7569, 0.4521, 0.2296], ["O", "2a", 0.9014, 0.2501, 0.3838]]}}, "notes_on_the_results": {"notes": ["DFT reaches this structure both by itself and after a learned potential has taken the relaxation's first steps. No distortion of lower symmetry was looked for, except any that an order of spins or orbitals brings, so the crystal may be unstable against one.", "Through its 4 O, Al shares corners with 5 B. Through their 3 O, B1, B3 and B4 each share corners with 1 Al and 2 B (B–O–B 120 to 130°). Through their 4 O, B2 and B5 each share corners with 1 Al and 4 B (B–O–B 109 to 130°). That count leaves out N and C.", "The formation energy is relative to N₂ molecules, H₂ molecules, fcc Al, α-rhombohedral B, graphite and O₂ molecules.", "The relaxed crystal is itself among the listed phases, and the Materials Project or the COD lists a sample in its space group.", "No moments survive from a start with parallel spins.", "The band gap is direct, at Γ."]}, "run_times": {"relaxation_and_ground_state": ["The learned potential PET-MAD, first guess at the structure, which DFT may not use (60 atoms): 49 s on 4 vCPUs (AMD EPYC).", "r²SCAN+rVV10 single point, 2 runs (60 atoms, 24 k-points, spin-polarised): 22 to 23 s each on 16 vCPUs (AMD EPYC).", "r²SCAN+rVV10 relaxation, 4 runs (60 atoms): from 13 s (12 k-points, 3 steps) to 43 s (24 k-points, 8 steps) on 16 vCPUs (AMD EPYC), summing to 2.0 min.", "r²SCAN+rVV10 single point with band energies, 2 runs (60 atoms, 24 k-points): 20 s (bands at 5 k-points) and 42 s (bands at 54 k-points) on 16 vCPUs (AMD EPYC).", "Together these used 63 vCPU-minutes."]}}